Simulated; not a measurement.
{"formula": "YCuS2", "space_group": "P2_1/c", "property": "band gap", "method": {"name": "HSE06, without phonons or spin–orbit coupling, but for the values that name the coupling", "program": "dft", "known_error": "In our tests on 80 compounds of Cu or Ag, HSE06 missed the measured gap by 0.35 eV on average, and was usually too narrow."}, "structure": {"cell": {"a": 6.38, "b": 6.99, "c": 6.725, "beta": 97.47}, "sites": [["Y", "4e", 0.1936, 0.0494, 0.3027], ["Cu", "4e", 0.4154, 0.6563, 0.4451], ["S", "4e", 0.0748, 0.7268, 0.4965], ["S", "4e", 0.4117, 0.1155, 0.7198]], "relaxed_in": "r²SCAN", "starting_structure": "a calculated one from the Alexandria database"}, "values": {"band_gap_eV": 2.25, "gap_type": "direct", "valence_top_at": "Γ", "conduction_bottom_at": "Γ", "least_direct_gap_eV": 2.25, "band_gap_with_spin_orbit_eV": 2.25}, "ground_state": {"method": "r²SCAN", "program": "dft", "energy_above_hull_meV_per_atom": 0, "band_gap_eV": 1.54, "magnetic_order": "none"}, "notes_on_the_results": {"notes": ["Spin–orbit coupling doesn't change the gap in r²SCAN on this structure, and so is taken not to change HSE06's."]}, "run_times": {"this_property": ["HSE06 single point with band energies (16 atoms, 36 k-points, bands at 4 k-points): 25 s on 16 vCPUs (AMD EPYC).", "r²SCAN+SOC single point with band energies (16 atoms, 36 k-points, with a search for the band edges over many further k-points): 18 s on 16 vCPUs (AMD EPYC).", "Together these used 11 vCPU-minutes.", "Of these, the runs added for a study of the band edges with spin–orbit coupling (methods run: r²SCAN+SOC) used 4.8 vCPU-minutes.", "A calculation may also rest on runs that weren't added for it."]}}